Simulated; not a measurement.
{"formula": "YbPd2Si2", "space_group": "I4/mmm", "property": "surface energy and work function", "of": {"face": "(0 0 1)", "termination": "half a plane of Yb, with Si at 1.17 Å beneath it as cut"}, "method": {"name": "r²SCAN on a slab", "program": "dft", "known_error": "In our r²SCAN tests on four faces of Fe and Ni, work functions were 0.25 to 1.0 eV too low, and Fe's mean surface energy matched measurement; other magnets' are untested."}, "notes": ["The slab was started in the crystal's magnetic order, and no other was tried at the face.", "The surface stress is rough: in our test on one face of a metal, it went from 0.8 to 1.9 N/m with the mesh and the thickness.", "The cut leaves half of one plane on each side, and a face that ends in a whole plane can have very different values.", "The cut breaks 23.3 Yb–Pd (3.23 Å), 23.3 Yb–Si (3.15 Å) and 5.8 Si–Si (2.33 Å) bonds per nm², for the two new faces together.", "The slab is bare and stoichiometric. A learned potential (PET-OMat) chose its cut and starting positions, from which r²SCAN relaxed it. A reconstruction may have been missed, and no other thickness was tried.", "The values leave out spin–orbit coupling.", "The remaining notes are on the crystal's structure and ground state.", "r²SCAN binds trivalent Yb too weakly, by about 0.6 eV for each Yb atom beyond its usual error, and divalent YbCl₂ by 0.4, in our tests against measurement. It also puts Yb's filled 4f levels too high, which narrows the gap of a compound of divalent Yb or closes it."], "caution": "The crystal's structure or ground state is in some doubt; see the notes after the results.", "values": {"surface_energy_J_per_m2": 1.64, "work_function_eV": 2.75, "tensile_surface_stress_averaged_over_directions_N_per_m": 0.4, "outer_atoms_move_out_from_slab_middle_A": {"Yb": -0.28}}, "structure": {"cell": {"a": 4.141, "c": 9.893}, "sites": [["Yb", "2a", 0, 0, 0], ["Pd", "4d", 0, 0.5, 0.25], ["Si", "4e", 0, 0, 0.3822]], "relaxed_in": "r²SCAN", "starting_structure": "a calculated one from the Materials Project", "slab": {"atoms": 30, "thickness_A": 14.8, "surface_cell": {"a": 4.14, "b": 8.28, "gamma": 90.0}}}, "ground_state": {"method": "r²SCAN", "program": "dft", "energy_above_hull_meV_per_atom": 0, "magnetic_order": "ferromagnetic", "kind_of_order_is_decided_in_this_method": false}, "notes_on_the_results": {"notes": ["Another cut of this face gives 1.57 J/m², as the mean of its two sides.", "Another cut of this face gives 1.52 J/m², as the mean of its two sides.", "The remaining notes are on the crystal's structure and ground state.", "The magnetic order is undecided, since the lowest states are too close to rank with confidence. DFT often gives a metal weak moments that the real one lacks, so this one's may not be real."]}, "run_times": {"this_property": ["The learned potential PET-OMat, first guess at the structure, which DFT may not use (5 atoms): 7 s on 4 vCPUs (AMD EPYC).", "The learned potential PET-OMat, screening and relaxations of candidate slabs, 4 runs (at most 96 atoms): from 34 s (1 face) to 3.1 min (12 faces) on 16 vCPUs (AMD EPYC), summing to 5.0 min.", "r²SCAN relaxation in a fixed cell, 6 runs (spin-polarised, cell with vacuum, 5 steps): from 39 s (15 atoms, 81 k-points) to 2.1 min (30 atoms, 49 k-points) on 16 vCPUs (AMD EPYC), summing to 8.6 min.", "r²SCAN single point, 12 runs (spin-polarised): from 10 s (5 atoms, 14×14×14 k-mesh) to 3.1 min (30 atoms, 100 k-points, cell with vacuum) on 16 vCPUs (AMD EPYC), summing to 15 min.", "Together these used 7.6 vCPU-hours.", "These runs were for 6 cuts of its faces together."]}}